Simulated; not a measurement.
{"formula": "SrNi2(PO4)2", "space_group": "R-3", "property": "magnetic ordering temperature, exchange couplings and magnons", "method": {"name": "r²SCAN+U (U = 2.4 eV on Ni) fit to collinear orders' energies, with a classical Monte Carlo", "program": "The DFT code and UppASD 6.0.2", "known_error": "On oxides and fluorides with a U it was mostly too low, and came within a quarter of the measured ordering temperature for 7 of 9 in our first test but only 1 of 11 in a second, where it gave 0.1 to 2 times the measured one, and it was far too high for a ferromagnetic iodide."}, "notes": ["The couplings are from the energies of collinear orders, with the relaxed crystal held. 11 runs were made, in cells of up to 26 atoms. The k-meshes have 36 to 64 points.", "The Curie–Weiss temperature is much rougher than an ordering temperature, and can have the wrong sign where couplings compete.", "A coupling's neighbours are the number of such pairs that an atom of its first site has, on average.", "With the same couplings, quantum spins S would have mean-field and Curie–Weiss temperatures (S + 1)/S times as large as these classical ones.", "With a U the couplings and magnons may still be too strong. Classical spins order too low, which can hide that in the temperature.", "The remaining notes are on the crystal's structure and ground state.", "In our tests on oxides of divalent Mn or Ni, the gap in r²SCAN with a U was mostly too narrow, by up to 1.8 eV.", "r²SCAN+U can choose the wrong magnetic order, or give one to a crystal that really has none."], "caution": "Some of these results are doubtful; see the notes after them.", "structure": {"cell": {"a": 4.778, "c": 22.12}, "sites": [["Sr", "3a", 0, 0, 0], ["Ni", "6c", 0, 0, 0.1698], ["P", "6c", 0, 0, 0.4219], ["O", "6c", 0, 0, 0.3537], ["O", "18f", 0.0127, 0.3146, 0.5551]], "relaxed_in": "r²SCAN+U (U = 2.4 eV on Ni)", "starting_structure": "a calculated one from the Open Quantum Materials Database"}, "values": {"neel_temperature_K": 13, "mean_field_temperature_K": 23, "curie_weiss_temperature_K": -22, "model_keeps_the_order": true, "magnon_bandwidth_meV": 6.0, "fastest_magnon_speed_km_per_s": 3.4, "mean_spins_with_what_they_induce_μB": {"Ni": 2.0}, "chief_couplings": [{"pair": "Ni–Ni", "distance_Å": 2.76, "neighbours": 3, "spins": "opposed", "J_meV": -0.12}, {"pair": "Ni–Ni", "distance_Å": 4.78, "neighbours": 6, "spins": "parallel", "J_meV": 0.02}, {"pair": "Ni–Ni", "distance_Å": 5.52, "neighbours": 3, "spins": "opposed", "J_meV": -1.83}]}, "ground_state": {"method": "r²SCAN+U", "program": "dft", "energy_above_hull_meV_per_atom": 0, "magnetic_order": "antiferromagnetic"}, "notes_on_the_results": {"notes": ["They are fitted to E = −Σ J e·e over pairs of unit vectors, so a positive J favours parallel spins. There are 4 couplings, out to 7.5 Å, which take in those of longer bonds. Of the couplings, 1 is too small to tell from none, and taken as none. The fit has no separate term for 2 bonds within that reach, the shortest at 7.30 Å, so their couplings are either missing or taken in by others. The fit misses the energies by 0.00 meV per spin, where those energies span 5.8 meV per spin.", "All of one atom's couplings add up to: Ni +5.95 meV. In such a sum each counts as positive where it favours this order. In the model, parallel spins lie 5.8 meV per spin above this order, with the structure held.", "In the model this order is stable against every small turn, so no spiral, canting or other order lies lower.", "In one direction its order has next to no stiffness, since its layers or chains are hardly coupled or since couplings cancel, and a lone layer or chain of such spins never quite orders. So the Monte Carlo's figure is only an estimate: the temperature at which the order spreads across the finite sample that was simulated, or across one of its layers. Whether and where the real crystal orders would depend on its anisotropy and on quantum fluctuations, which are left out.", "The magnons are from linear spin-wave theory without anisotropy. The long waves' speed in the slowest direction couldn't be settled.", "The remaining notes are on the crystal's structure and ground state.", "In rougher runs, whose k-points may differ, another magnetic order lies only 0.3 meV per Ni above the one that is given, and has a gap in r²SCAN+U that is about 0.3 eV narrower."]}, "run_times": {"this_property": ["r²SCAN+U single point, 2 runs (13 atoms, 64 k-points, spin-polarised): 7 to 11 s each on 4 vCPUs (AMD EPYC).", "r²SCAN+U single point, 9 runs (26 atoms, spin-polarised): from 6 s (49 k-points) to 14 s (36 k-points) on 16 vCPUs (AMD EPYC), summing to 90 s.", "UppASD, classical Heisenberg Monte Carlo temperature scan with the model's ground state and spin waves (2 spins and 12 couplings per cell, supercells of some thousands of spins): 34 s on 16 vCPUs (AMD EPYC).", "Together these used 34 vCPU-minutes."]}}